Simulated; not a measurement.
{"formula": "CsYbGaS3", "space_group": "Cmcm", "property": "electric field gradients and quadrupole couplings", "method": {"name": "r²SCAN+rVV10", "program": "dft", "known_error": "In our tests on 74 crystals, none a known magnet or with a U, 83 quadrupole couplings lay typically 10% from the measured ones, but small ones can be far off, and in four salts with nearly degenerate d orbitals Fe's Mössbauer splittings were mostly 1.6 to 3 times too large."}, "notes": ["The gradients are for atoms at rest. Vzz is the tensor's principal value of largest size. A coupling is the size of eQVzz/h, for the isotope's tabulated quadrupole moment Q (Stone, IAEA, INDC(NDS)-0833, 2021). A site's number counts its element's sites in the structure's order.", "Spin–orbit coupling is left out, which can move the gradients at and beside Yb. In our tests it moved some heavy elements' by next to nothing, and Bi's in Bi₂Se₃ by over half.", "The gradients are those of the magnetic state, whose order, uneven filling of the orbitals or slight distortion can give a site a gradient or an asymmetry that the structure's symmetry forbids. Where it makes a site's atoms differ, the largest is given. An NQR line leaves out the hyperfine field of that order, which would split it.", "The remaining notes are on the crystal's structure and ground state.", "r²SCAN binds trivalent Yb too weakly, by about 0.6 eV for each Yb atom beyond its usual error, and divalent YbCl₂ by 0.4, in our tests against measurement."], "caution": "Some of these results are doubtful; see the notes after them.", "structure": {"cell": {"a": 4.027, "b": 15.313, "c": 10.621}, "sites": [["Cs", "4c", 0, 0.2632, 0.25], ["Yb", "4a", 0, 0, 0], ["Ga", "4c", 0, 0.5407, 0.25], ["S", "4c", 0, 0.9523, 0.25], ["S", "8f", 0, 0.3831, 0.569]], "relaxed_in": "r²SCAN+rVV10", "starting_structure": "a calculated one from the Open Quantum Materials Database"}, "values": {"sites": {"Cs": {"Vzz_1e21_V_per_m2": 5.67, "asymmetry": 0.66, "isotope": "133Cs", "quadrupole_coupling_size_MHz": 0.47, "highest_NQR_line_MHz": 0.096}, "Yb": {"Vzz_1e21_V_per_m2": null}, "Ga": {"Vzz_1e21_V_per_m2": -7.44, "asymmetry": 0.64, "Vzz_axis": "along c", "isotope": "69Ga", "quadrupole_coupling_size_MHz": 30.8, "highest_NQR_line_MHz": 16.4}, "S1": {"Vzz_1e21_V_per_m2": 10.9, "asymmetry": 0.55, "isotope": "33S", "quadrupole_coupling_size_MHz": 18.3, "highest_NQR_line_MHz": 9.58}, "S2": {"Vzz_1e21_V_per_m2": 11.3, "asymmetry": 0.03, "isotope": "33S", "quadrupole_coupling_size_MHz": 19.0, "highest_NQR_line_MHz": 9.5}}}, "ground_state": {"method": "r²SCAN+rVV10", "program": "dft", "energy_above_hull_meV_per_atom": 72, "magnetic_order": "ferromagnetic", "kind_of_order_is_decided_in_this_method": false}, "notes_on_the_results": {"notes": ["In 10²¹ V/m², Vzz comes out as −2.03 (asymmetry 0.65) at Yb. That isn't given as a value, since the f shell may be partly filled, and this calculation can't be relied on for which of its orbitals are filled.", "By Löwdin's projections, Ga's p orbital along the axis of Vzz holds 0.62 electrons, and the two across it 0.55 each on average. These counts move charge from anions to cations, so they compare only between sites with like neighbours, and to about 0.03 electron. In our tests an imbalance of under 0.2 electron followed the gradient poorly.", "At Cs, S1 and S2, a coarser mesh of k-points may change the gradient by up to a quarter, or by 0.04 × 10²¹ V/m² where it is small.", "The remaining notes are on the crystal's structure and ground state.", "The magnetic order is undecided, since the lowest states are too close to rank with confidence. DFT often gives a metal weak moments that the real one lacks, so this one's may not be real.", "r²SCAN puts ytterbium's filled 4f states too high, which often closes a gap, and then makes its magnetic order unreliable. In that functional the crystal's electrons nearly fill whole bands, so the real one may well be a semiconductor.", "Spin–orbit coupling takes the ground state's density of states at the Fermi level from 0.55 to 1.43 per eV per atom. So large a change may come from a sharp peak, and is then unreliable.", "Its moment on Yb probably comes from its 4f states lying too high, since divalent Yb has none."]}, "run_times": {"this_property": ["r²SCAN+rVV10 single point with electric field gradients, 2 runs (12 atoms, spin-polarised): 93 s (288 k-points) and 2.6 min (648 k-points) on 16 vCPUs (Intel Xeon).", "r²SCAN+rVV10 single point (12 atoms, 320 k-points, spin-polarised): 74 s on 16 vCPUs (Intel Xeon).", "Together these used 87 vCPU-minutes."]}}